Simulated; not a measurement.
{"formula": "Y7Ge3N2", "space_group": "Cmmm", "property": "orbital make-up of the electronic states", "method": {"name": "r²SCAN, with Löwdin's projections of the states", "program": "our DFT code", "known_error": "In our tests on 61 crystals, our DFT code and VASP agreed within 0.05 eV on a centre and 1 point on a share nine times in ten, but another choice of orbitals often changes a share by 10 to 60% of itself, and typically moves a centre by 0.1 eV, or by 0.3 for an early metal's d and 0.7 for a metal's p."}, "notes": ["Our DFT code projects the states on free atoms' orbitals, made orthogonal by Löwdin's method, and our own script averages over energy, so counts and shares are approximate.", "A shell's centre is the mean energy of the middle 80% of its filled states, over all its element's atoms, and its marks are the means around their 10% and 90% points. Its count includes its share of the bonds, so a formally empty shell has one too.", "What a shell has below the lowest energy that is counted, as in the 2s bands of N, O and F, is left out, so its count can be short.", "Energies are from the Fermi level, and states are counted down to −12 eV, or −17 for Ge 4s. A shell may have gaps between its marks, so its centre is a mean and needn't be a level. Weight in a distant band can pull a mark far out, and the centre too.", "Densities of states are of both spins, and are converged to about 5%, except beside narrow peaks and in dips. Those at the Fermi level are averaged over about 0.1 eV, so beside a steep edge they take in its tail.", "The rest of the states lies in shells that aren't named, such as most elements' outer s, or in no orbital, as between the atoms. Most metals' empty p shells aren't projected on, so their neighbours' counts and shares take in part of that weight.", "The d shell of Y is wide enough to take in part of the neighbours' states, so its weight in the filled states and at the Fermi level can be too high."], "structure": {"cell": {"a": 4.718, "b": 23.901, "c": 4.578}, "sites": [["Y", "2a", 0, 0, 0], ["Y", "4i", 0, 0.2014, 0], ["Y", "4i", 0, 0.3978, 0], ["Y", "4j", 0, 0.0975, 0.5], ["Ge", "2c", 0.5, 0, 0.5], ["Ge", "4j", 0, 0.3137, 0.5], ["N", "4i", 0, 0.1006, 0]], "relaxed_in": "r²SCAN", "starting_structure": "a calculated one from the Alexandria database"}, "values": {"filled_shells": {"Y 4d": {"electrons_per_atom": 1.9, "centre_eV": -2.67, "lower_mark_eV": -6.4, "upper_mark_eV": -0.3}, "Ge 4s": {"electrons_per_atom": 1.4, "centre_eV": -8.65, "lower_mark_eV": -9.1, "upper_mark_eV": -7.2}, "Ge 4p": {"electrons_per_atom": 3.2, "centre_eV": -2.52, "lower_mark_eV": -3.7, "upper_mark_eV": -1.3}, "N 2p": {"electrons_per_atom": 4.1, "centre_eV": -4.32, "lower_mark_eV": -5.3, "upper_mark_eV": -3.1}}, "states_at_the_fermi_level_per_eV_per_atom": 0.47, "mean_states_per_eV_per_atom_in_ranges_from_the_fermi_level": {"−1.5 to 0 eV": 0.29, "−0.3 to 0 eV": 0.44, "0 to 0.3 eV": 0.6, "0 to 1.5 eV": 0.83}, "shares_at_the_fermi_level_percent": {"Y 4d": 83, "Ge 4p": 9, "N 2p": 2, "Ge 4s": 1, "the rest": 5}, "states_at_the_fermi_level_per_eV_per_atom_of_its_element": {"Y 4d": 0.67, "Ge 4s": 0.022, "Ge 4p": 0.16, "N 2p": 0.057}}, "ground_state": {"method": "r²SCAN", "program": "our DFT code", "energy_above_hull_meV_per_atom": 220, "magnetic_order": "none"}, "notes_on_the_results": {"notes": ["Within 1.5 eV of the Fermi level the density of states, per eV and atom and averaged over about 0.1 eV, is highest (1.14) at +1.15 eV. Within 1.5 eV of the Fermi level it is lowest (0.16) at −0.85 eV."]}, "run_times": {"this_property": ["Our DFT code, r²SCAN single point with density of states (12 atoms, 8×8×8 k-mesh, 14×14×14 k-mesh for the density of states): 77 s on 16 vCPUs (Intel Xeon)."]}}